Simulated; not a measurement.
{"material": "amorphous SiO₂/largely crystalline HfO₂ with an oxide layer of 75% V and 25% Nb", "family": "dipole layers between amorphous silica and largely crystalline hafnia", "design": {"dopant": "V", "codopant": "Nb", "share": 25}, "added_cations_1e14_per_cm2": {"Nb": 1.81, "V": 5.44}, "method": "Learned potentials made this structure. NEP89 quenched the two films, and PET-MAD relaxed them, and then, with every mass set to 25 u, melted the middle of the stack at 5000 K, held it at 3200 K for 4.5 ps, cooled it to 1400 K in 9 ps and then to 100 K, and relaxed it. r²SCAN at 500 eV (PAW, Γ point, dipole correction) then relaxed it for up to 12 steps, towards 0.12 eV/Å. Atoms tagged 0 stayed where the potentials put them, and those tagged 2 moved as one body. The undoped stacks' and crystalline oxides' values were calculated beforehand in the DFT code, with the same PAW files. A threshold shift is the vacuum step of a blank, which is the same stack with a layer of HfO₂, less this stack's.", "check_against_measurements": "This method missed its check: for six elements, differences between mean shifts were 0.32 V off, where 0.25 was allowed and predicting no change gives 0.44. That supports a large change's direction, and not its size. The other quantities are unchecked. No measured shift was compared for Nb. No measured shift was compared for V.", "limits": "There is no silicon channel, gate metal or fixed charge, and the layer was put at the interface by hand. The potentials have no explicit long-range electrostatics. PET-MAD's energies favour large dipoles more than r²SCAN's do, so it probably exaggerates differences between layers. The slab's free faces can set its gap. The melt's height is fixed by an assumed volume for each oxide, which the added thickness mostly repeats.", "note": "This is one small glass. Its step scatters from glass to glass by 0.6 to 1.2 V, depending on the layer, so only the mean of many is a prediction. A state's shares are as the DFT code divides it among the atoms, and another division would give other shares.", "zero_of_the_shifts": "The blank only adds HfO₂ to HfO₂, which should shift nothing, yet its vacuum step lies 0.26 ± 0.05 V from that of the stack with no layer, for an unknown cause. So the zero of these shifts is unsure by about that much, and those from the blank were mostly more negative than the measured ones.", "threshold_shift_of_all_cells_V": {"mean": -0.271, "standard_error": 0.072, "cells": 125, "mean_from_the_stack_with_no_layer": -0.012}, "r2SCAN": {"vacuum_step_hafnia_less_silica_eV": 0.054, "slab_gap_eV": 1.231, "highest_filled_state_shares": {"O": 0.95, "Si": 0.0, "Hf": 0.05, "V": 0.0, "Nb": 0.0}, "lowest_empty_state_shares": {"O": 0.25, "Si": 0.02, "Hf": 0.0, "V": 0.71, "Nb": 0.01}, "threshold_shift_V": -1.614, "largest_force_left_eV_per_angstrom": 0.102, "dopants": {"Nb": {"effective_coordination_number": 4.83, "oxygen_bond_angstrom": 1.916, "share_of_its_oxygens_on_Si": 0.22, "share_of_its_oxygens_on_Hf": 0.56}, "V": {"effective_coordination_number": 3.79, "oxygen_bond_angstrom": 1.715, "share_of_its_oxygens_on_Si": 0.33, "share_of_its_oxygens_on_Hf": 0.46}}, "Si_O_Si_bridges": 41, "oxygens_on_one_Si": 14, "O_O_bonds": 0}, "structure_from_the_learned_potentials": {"cell_angstrom": [10.5, 10.5, 30.0], "elements": "O O Si O O O O Si Si O O Si O O O Si O O Si Si Si O O Si O O O Si O O Si Si O O O O O Si Si O O O Si Si O O Si O O Si O O O O O O O O O Si O Si Si O O O O Si Si O O Si O Hf O Hf O Hf Hf O O Hf Hf O O O O Hf O O O O O O O Hf O Hf O Hf O Hf O O Hf O O Hf O O O Hf O Hf O O O O O Hf O O O Hf O O O O Hf Hf O Hf Hf Hf O O O Hf O O O O O Hf O V V O V Nb O O V O O O V O O O O O O O V O O Nb O O O O", "tags": "0111010001010011100100100000110011000100101011101110101000011010111101111122111211212222112221121111121221112222222211111211121212211212222112221111111111111111111111111111", "positions_angstrom": [[2.293, 9.936, 7.124], [7.817, 0.764, 9.838], [7.164, 9.525, 13.237], [2.978, 5.412, 10.707], [10.026, 10.475, 7.329], [9.968, 8.221, 11.368], [7.614, 9.796, 6.02], [3.198, 8.731, 6.529], [0.568, 2.601, 8.597], [3.892, 1.22, 12.7], [9.346, 1.275, 5.232], [3.65, 0.556, 14.196], [1.461, 1.271, 8.604], [9.196, 4.045, 5.363], [3.326, 3.827, 12.934], [6.841, 6.446, 9.586], [6.712, 0.449, 13.805], [6.15, 9.936, 8.176], [1.002, 10.329, 8.023], [7.958, 4.484, 11.535], [3.392, 6.002, 7.406], [3.493, 7.612, 7.682], [7.229, 4.724, 12.932], [0.441, 7.893, 5.729], [5.853, 1.203, 6.214], [0.282, 7.858, 7.371], [1.754, 5.787, 7.472], [6.083, 5.442, 6.671], [8.338, 7.097, 9.618], [5.462, 10.272, 10.518], [0.398, 6.431, 8.181], [9.341, 2.633, 6.153], [6.943, 5.006, 10.359], [3.54, 2.872, 10.514], [2.081, 8.043, 5.457], [0.166, 2.857, 7.055], [4.703, 9.292, 6.048], [2.993, 4.166, 9.647], [6.062, 10.117, 6.559], [10.09, 9.16, 5.148], [1.298, 5.665, 12.811], [6.029, 2.026, 8.675], [6.108, 8.922, 11.218], [9.2, 10.286, 5.924], [0.77, 9.496, 9.439], [1.496, 3.779, 9.19], [0.191, 9.597, 10.934], [9.614, 5.577, 7.585], [9.918, 0.55, 11.222], [3.091, 2.479, 12.042], [9.745, 2.518, 9.467], [6.267, 6.156, 8.114], [2.43, 7.451, 17.618], [4.55, 5.86, 6.204], [2.082, 7.107, 15.138], [10.116, 6.56, 5.217], [7.469, 5.895, 5.898], [5.995, 3.833, 6.675], [8.076, 2.392, 7.132], [6.304, 0.548, 9.342], [4.425, 1.407, 15.304], [9.087, 5.544, 6.009], [8.913, 1.682, 10.541], [3.85, 4.76, 8.375], [9.983, 0.428, 13.919], [7.628, 9.409, 11.65], [5.923, 7.572, 10.343], [1.192, 7.318, 16.564], [6.465, 2.39, 7.157], [8.317, 2.881, 11.468], [0.411, 6.5, 9.756], [9.582, 6.831, 10.636], [5.758, 10.344, 16.665], [8.07, 0.625, 20.754], [4.468, 0.569, 22.843], [7.96, 1.831, 24.422], [2.694, 9.792, 21.175], [9.643, 3.252, 19.601], [6.592, 1.596, 15.452], [6.206, 2.982, 24.85], [4.061, 7.19, 19.632], [4.319, 0.646, 20.744], [9.706, 4.417, 23.319], [8.129, 0.315, 16.28], [4.467, 5.819, 22.837], [9.713, 0.541, 24.796], [0.956, 0.575, 22.838], [4.462, 7.079, 24.419], [0.321, 1.749, 18.927], [2.532, 1.836, 20.728], [9.715, 8.232, 24.849], [7.963, 8.547, 23.035], [4.464, 8.546, 23.03], [4.135, 10.156, 19.002], [9.706, 9.889, 21.19], [4.46, 1.831, 24.422], [7.683, 2.358, 19.755], [4.671, 6.476, 17.945], [8.48, 8.281, 16.766], [6.365, 3.673, 18.776], [3.828, 6.73, 13.186], [0.957, 1.832, 24.42], [4.62, 7.155, 15.835], [0.957, 3.299, 23.029], [0.959, 7.082, 24.415], [9.759, 1.92, 21.147], [8.229, 2.798, 14.874], [0.792, 0.624, 20.688], [6.216, 0.541, 24.793], [4.46, 3.293, 23.027], [2.709, 5.789, 24.781], [9.712, 9.669, 23.322], [7.955, 5.825, 22.838], [2.708, 4.412, 23.316], [7.957, 3.298, 23.031], [0.951, 5.822, 22.835], [6.037, 7.989, 18.11], [0.98, 4.317, 19.213], [8.526, 4.124, 18.146], [8.546, 6.045, 17.464], [0.136, 0.687, 16.435], [2.71, 8.229, 24.847], [7.877, 10.09, 19.042], [2.847, 3.436, 19.486], [6.465, 5.504, 17.834], [6.21, 5.79, 24.795], [6.596, 4.701, 20.715], [6.21, 8.231, 24.852], [2.65, 8.517, 19.465], [6.215, 9.665, 23.324], [7.968, 0.574, 22.84], [0.965, 5.663, 20.752], [4.331, 1.084, 17.543], [6.208, 4.416, 23.321], [3.727, 9.426, 14.324], [9.707, 2.983, 24.849], [2.71, 0.54, 24.789], [7.961, 7.079, 24.423], [2.709, 2.981, 24.847], [4.76, 2.209, 19.488], [2.642, 4.63, 21.163], [0.962, 8.549, 23.025], [9.706, 5.791, 24.791], [2.713, 9.665, 23.322], [0.441, 8.676, 16.038], [7.385, 4.244, 14.626], [3.622, 7.686, 14.634], [6.594, 7.338, 21.075], [7.59, 6.131, 20.896], [7.096, 9.346, 17.594], [1.168, 7.48, 20.213], [8.523, 6.55, 19.475], [0.889, 0.717, 13.059], [5.76, 8.678, 12.82], [2.003, 0.761, 14.343], [7.99, 5.531, 15.573], [1.343, 0.748, 17.585], [0.036, 6.303, 17.001], [6.182, 10.427, 21.184], [8.33, 8.902, 14.176], [5.894, 3.649, 15.034], [2.572, 2.202, 17.792], [1.34, 9.806, 12.112], [9.676, 4.713, 21.144], [2.816, 5.457, 12.457], [1.212, 10.007, 18.896], [6.028, 2.337, 17.297], [9.441, 9.706, 15.552], [2.672, 10.469, 16.844], [9.236, 5.513, 11.501], [4.265, 4.551, 18.555], [1.465, 2.147, 12.138]]}, "structure_after_r2SCAN": {"cell_angstrom": [10.5, 10.5, 30.0], "elements": "O O Si O O O O Si Si O O Si O O O Si O O Si Si Si O O Si O O O Si O O Si Si O O O O O Si Si O O O Si Si O O Si O O Si O O O O O O O O O Si O Si Si O O O O Si Si O O Si O Hf O Hf O Hf Hf O O Hf Hf O O O O Hf O O O O O O O Hf O Hf O Hf O Hf O O Hf O O Hf O O O Hf O Hf O O O O O Hf O O O Hf O O O O Hf Hf O Hf Hf Hf O O O Hf O O O O O Hf O V V O V Nb O O V O O O V O O O O O O O V O O Nb O O O O", "tags": "0111010001010011100100100000110011000100101011101110101000011010111101111122111211212222112221121111121221112222222211111211121212211212222112221111111111111111111111111111", "positions_angstrom": [[2.293, 9.936, 7.124], [7.828, 0.759, 9.8], [6.979, 9.754, 13.372], [2.968, 5.471, 10.704], [10.026, 10.475, 7.329], [9.895, 8.266, 11.339], [7.614, 9.796, 6.02], [3.198, 8.731, 6.529], [0.568, 2.601, 8.597], [3.789, 1.33, 12.801], [9.346, 1.275, 5.232], [3.509, 0.715, 14.314], [1.461, 1.271, 8.604], [9.196, 4.045, 5.363], [3.212, 3.948, 12.949], [6.827, 6.498, 9.6], [6.453, 0.651, 13.954], [6.15, 9.936, 8.176], [1.002, 10.329, 8.023], [7.931, 4.532, 11.557], [3.392, 6.002, 7.406], [3.493, 7.612, 7.682], [7.298, 4.806, 12.99], [0.441, 7.893, 5.729], [5.853, 1.203, 6.214], [0.282, 7.858, 7.371], [1.754, 5.787, 7.472], [6.083, 5.442, 6.671], [8.337, 7.11, 9.574], [5.442, 10.33, 10.518], [0.398, 6.431, 8.181], [9.341, 2.633, 6.153], [6.889, 5.079, 10.411], [3.499, 2.915, 10.567], [2.081, 8.043, 5.457], [0.166, 2.857, 7.055], [4.703, 9.292, 6.048], [2.981, 4.201, 9.673], [6.062, 10.117, 6.559], [10.09, 9.16, 5.148], [1.237, 5.809, 12.756], [6.029, 2.026, 8.675], [6.09, 9.023, 11.299], [9.2, 10.286, 5.924], [0.761, 9.523, 9.457], [1.495, 3.789, 9.184], [0.155, 9.642, 10.952], [9.614, 5.577, 7.585], [9.884, 0.597, 11.215], [3.004, 2.567, 12.098], [9.74, 2.54, 9.46], [6.267, 6.156, 8.114], [2.221, 7.848, 17.731], [4.55, 5.86, 6.204], [1.9, 7.313, 15.259], [10.116, 6.56, 5.217], [7.469, 5.895, 5.898], [5.995, 3.833, 6.675], [8.076, 2.392, 7.132], [6.303, 0.554, 9.341], [4.189, 1.657, 15.409], [9.087, 5.544, 6.009], [8.88, 1.717, 10.527], [3.85, 4.76, 8.375], [9.841, 0.639, 13.921], [7.551, 9.613, 11.812], [5.984, 7.668, 10.394], [0.998, 7.624, 16.674], [6.465, 2.39, 7.157], [8.25, 2.921, 11.428], [0.41, 6.532, 9.751], [9.567, 6.859, 10.613], [5.532, 10.73, 16.883], [7.786, 1.029, 20.948], [4.175, 1.012, 23.031], [7.667, 2.274, 24.61], [2.416, 10.192, 21.337], [9.382, 3.644, 19.784], [6.347, 1.862, 15.603], [5.913, 3.425, 25.039], [3.864, 7.628, 19.763], [4.039, 1.049, 20.931], [9.413, 4.86, 23.508], [7.893, 0.608, 16.396], [4.174, 6.262, 23.026], [9.42, 0.983, 24.984], [0.664, 1.017, 23.027], [4.169, 7.521, 24.607], [0.042, 2.123, 19.077], [2.258, 2.242, 20.904], [9.422, 8.675, 25.037], [7.67, 8.99, 23.224], [4.172, 8.989, 23.219], [3.875, 10.561, 19.18], [9.428, 10.306, 21.363], [4.168, 2.274, 24.61], [7.409, 2.743, 19.923], [4.442, 6.833, 18.109], [8.36, 8.657, 16.961], [6.097, 4.028, 18.929], [3.699, 6.848, 13.298], [0.664, 2.275, 24.609], [4.423, 7.327, 15.942], [0.664, 3.741, 23.218], [0.666, 7.525, 24.604], [9.495, 2.332, 21.323], [8.06, 3.022, 15.115], [0.521, 1.019, 20.871], [5.924, 0.984, 24.982], [4.167, 3.736, 23.215], [2.416, 6.232, 24.969], [9.42, 10.112, 23.511], [7.663, 6.267, 23.027], [2.415, 4.855, 23.505], [7.664, 3.74, 23.22], [0.658, 6.265, 23.024], [5.851, 8.33, 18.156], [0.702, 4.709, 19.41], [8.298, 4.464, 18.278], [8.314, 6.352, 17.616], [-0.121, 0.978, 16.566], [2.417, 8.672, 25.035], [7.601, 10.471, 19.235], [2.572, 3.84, 19.681], [6.231, 5.852, 17.979], [5.918, 6.232, 24.983], [6.355, 5.131, 20.827], [5.917, 8.674, 25.041], [2.418, 8.913, 19.614], [5.923, 10.107, 23.513], [7.675, 1.017, 23.029], [0.68, 6.069, 20.946], [4.061, 1.466, 17.722], [5.916, 4.859, 23.51], [3.629, 9.588, 14.48], [9.415, 3.426, 25.037], [2.417, 0.983, 24.978], [7.669, 7.522, 24.611], [2.416, 3.424, 25.035], [4.502, 2.605, 19.655], [2.36, 5.05, 21.335], [0.669, 8.992, 23.213], [9.414, 6.233, 24.979], [2.42, 10.108, 23.51], [0.291, 8.973, 16.071], [7.267, 4.46, 14.734], [3.446, 7.84, 14.73], [6.406, 7.756, 21.191], [7.379, 6.522, 21.047], [6.911, 9.723, 17.752], [0.958, 7.86, 20.361], [8.318, 6.911, 19.597], [0.768, 0.803, 13.093], [5.637, 8.834, 12.873], [1.85, 0.856, 14.4], [7.763, 5.783, 15.697], [1.07, 1.126, 17.755], [-0.173, 6.627, 17.109], [5.898, 10.848, 21.371], [8.125, 9.162, 14.348], [5.732, 3.884, 15.011], [2.307, 2.586, 17.979], [1.244, 9.858, 12.175], [9.368, 5.139, 21.318], [2.764, 5.581, 12.465], [0.964, 10.4, 19.061], [5.746, 2.737, 17.396], [9.245, 9.986, 15.707], [2.416, 10.869, 17.01], [9.231, 5.526, 11.453], [4.002, 4.942, 18.733], [1.385, 2.221, 12.161]]}, "run_times": ["melt and quench of 2 cells with the learned potential PET-MAD, 64 runs (172 atoms): 3,737 to 7,446 s each on 4 vCPUs (AMD EPYC, Intel Xeon).", "r²SCAN relaxation, 128 runs (172 atoms): 113 to 1,363 s each on 16 vCPUs (AMD EPYC, Intel Xeon).", "HSE06 single point, 4 runs (172 atoms): 660 to 1,230 s each on 16 vCPUs (AMD EPYC, Intel Xeon)."]}